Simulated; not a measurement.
{"formula": "Fe4Ir2GaSi", "space_group": "P-4m2", "property": "magnetocrystalline anisotropy and orbital moments", "method": {"name": "r²SCAN with spin–orbit coupling, in the projected form, by second variation, summed by tetrahedra, without the spins' canting", "program": "dft", "known_error": "On 20 ferromagnetic metals in our tests, given their measured structures and orders, it had the measured easy direction for 16 and the anisotropy constant within a factor of two for 10, but another order can reverse its sign. r²SCAN has no unique form for spins that can tilt. On 60 random magnets with small cells, in the DFT code but with smearing, older PAW data and coarser k-meshes, the spin–orbit part in its multicollinear form, which we trust less, differed from the projected form's by a median of 21%, and had the other sign for 6."}, "notes": ["The anisotropy field is 2K/M, the magnetic hardness is √(K/μ₀M²), and the bound on the energy product is for a coercivity as large as that field.", "With so heavy an element, second variation can be a third off a self-consistent result.", "The anisotropy is for 0 K, and includes the dipolar energy. We haven't tested the orbital moments against measurements.", "An element's sites are numbered as they come in the structure.", "The remaining notes are on the crystal's structure and ground state.", "r²SCAN puts the magnetic metals Cr, Fe and Co too low in energy beside many of their compounds, so one that has been made can seem unstable, most of all where that element is among its competing phases.", "r²SCAN can give a metal moments that are too large, or that the real one lacks, and can choose the wrong order."], "structure": {"cell": {"a": 4.14, "c": 5.868}, "sites": [["Fe", "1a", 0, 0, 0], ["Fe", "1c", 0.5, 0.5, 0.5], ["Fe", "2g", 0, 0.5, 0.2544], ["Ir", "2g", 0, 0.5, 0.7396], ["Ga", "1b", 0.5, 0.5, 0], ["Si", "1d", 0, 0, 0.5]], "relaxed_in": "r²SCAN", "starting_structure": "a calculated one from the Open Quantum Materials Database"}, "values": {"anisotropy_constant_MJ_per_m3": 1.65, "anisotropy_energy_meV_per_magnetic_atom": 0.26, "easy_axis": "c", "direction_is_clear_of_the_k_point_error": true, "anisotropy_field_T": 3.3, "magnetic_hardness_parameter": 1.13, "bound_on_the_energy_product_kJ_per_m3": 321, "spin_magnetisation_T": 1.27, "orbital_moments_μB": {"spins along c": {"Fe1": 0.071, "Fe2": 0.072, "Fe3": 0.032, "Ir": 0.021, "Si": -0.003}, "spins along a": {"Fe1": 0.073, "Fe2": 0.068, "Fe3": 0.039, "Ir": 0.025, "Si": -0.003}}}, "ground_state": {"method": "r²SCAN", "program": "dft", "energy_above_hull_meV_per_atom": 22, "magnetic_order": "ferromagnetic"}, "notes_on_the_results": {"notes": ["Spin–orbit coupling is added to the collinear state by second variation. In r²SCAN the spin moments within atomic spheres are Fe1 3.02, Fe2 2.94, Fe3 2.41, Ir 0.35, Ga −0.05, Si −0.05 μB. The magnetic atoms are taken to be those of Fe1, Fe2 and Fe3.", "The easy axis is c. Spins at right angles to it, along a, cost 0.259 meV per magnetic atom more, so K = 1.65 MJ/m³, to within about 0.26 from the k-points and how they are summed.", "In meV per magnetic atom, the energy along a less that along c is made of +0.210 from spin–orbit coupling in second variation with smearing, +0.049 from removing the smearing and +0.000 from the dipolar fields between the atoms (without a sample's shape). Half the change in each element's spin–orbit energy is Fe −0.057, Ir +0.256, Ga +0.002, Si +0.000. That splits what two elements cause together equally between them, and would add up to the first part if second order were exact.", "Orbital moments are means over a site's atoms, projected on orthogonalised (Löwdin) atomic orbitals, in second variation, and positive where parallel to the atom's spin.", "The dipolar part is summed over the spin density of the run without spin–orbit coupling. It leaves out each atom's field on itself, taking an atom to be all the points that lie nearest to it.", "In its projected form, r²SCAN sees the spin density only along the direction that is being tested, so a tilt of the spins away from that direction has no exchange field. Symmetry lets the spins cant when they lie along some of these directions. The projected form leaves out the energy of that canting, which can exceed the whole anisotropy, and reverse its sign.", "The finest k-mesh has 15,309 points. The directions' energies are summed on it by tetrahedra, which have no smearing but converge more slowly with the k-mesh. The density, the spin and orbital moments and the elements' shares have a Gaussian smearing of 0.1 eV. The PAW data and the cutoff, of 627 eV, are the defaults of the DFT code."]}, "run_times": {"this_property": ["r²SCAN single point (8 atoms, 567 k-points, spin-polarised): 50 s on 4 vCPUs (Intel Xeon).", "NumPy and SciPy, dipolar sum over the spin density: 5 s on 4 vCPUs (Intel Xeon).", "r²SCAN single point with force-theorem magnetic anisotropy, continued from the converged state, 2 runs (8 atoms, 567 k-points, spin-polarised): 7.3 min (4,536-point k-mesh for the non-self-consistent bands) and 16 min (15,309-point k-mesh for the non-self-consistent bands) on 4 vCPUs (Intel Xeon).", "Together these used 96 vCPU-minutes."]}}